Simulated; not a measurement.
{"formula": "Hf2ZrC2", "space_group": "R-3m", "property": "phonon spectrum", "method": {"name": "harmonic phonons by finite displacements in r²SCAN", "program": "The DFT code for the forces and phonopy 4.13 for the interpolation, with our own scripts for the force constants and sums", "known_error": "In our tests on crystals that r²SCAN makes metals without moments, the entropy at 298 K was typically 2% from the measured one and at worst 13% too low (13 crystals), the highest optical frequency at Γ, without any longitudinal shift, typically 4% and at worst 14% (14), and the zone's boundary wasn't tested."}, "notes": ["The force constants are from frozen waves at 8 distinct wavevectors, on a superlattice that is at least 13 Å across. The softest waves were calculated again with more k-points.", "The electrons are smeared by 0.15 eV, which weakens any anomaly that comes from the Fermi surface.", "The sums over the modes are given whether or not the crystal survives to each temperature, and leave out anharmonicity, thermal expansion and the electrons' part.", "The k-points can move a metal's low modes far: in our tests a denser mesh raised one by half in one metal, and made a large imaginary one real in another.", "An instability that the Fermi surface causes between the calculated wavevectors could be missed, as could a weak one to a uniform strain.", "The Debye temperature is that of a Debye spectrum with the same mean frequency, and can lie far from the usual one, which rests on the sound waves.", "The dispersion's lines are in the reciprocal axes of the conventional cell, and run from Γ up to the wave that doubles the primitive cell. A point with * is interpolated, which is least sure for the lowest branches, and can make a real mode imaginary.", "Wavevectors q are in the reciprocal axes of the conventional cell.", "The values leave out spin–orbit coupling."], "values": {"has_imaginary_modes": false, "highest_frequency_cm-1": 636, "optical_frequencies_at_gamma_cm-1": [86, 86, 143, 177, 177, 251, 466, 550, 550, 554, 554, 576], "frequencies_at_zone_boundary_cm-1": {"q = (0, 0, 3/2)": [16, 16, 81, 84, 84, 124, 176, 176, 254, 451, 546, 546, 559, 559, 587], "q = (1/2, 0, 1/2)": [128, 130, 137, 140, 147, 166, 207, 235, 268, 507, 522, 558, 563, 594, 636], "q = (0, 1/2, 1)": [133, 137, 138, 143, 151, 152, 208, 235, 268, 505, 524, 558, 563, 598, 636]}, "dispersion_cm-1": {"(ζ, 0, 0)": {"ζ = 0": [0, 0, 0, 86, 86, 143, 177, 177, 251, 466, 549, 549, 554, 554, 576], "ζ = 3/8*": [118, 122, 132, 137, 144, 157, 201, 237, 257, 502, 524, 555, 561, 587, 621], "ζ = 3/4": [101, 102, 107, 121, 134, 138, 190, 221, 247, 485, 544, 549, 559, 568, 588], "ζ = 9/8*": [47, 62, 83, 98, 108, 129, 180, 190, 252, 464, 545, 548, 558, 564, 578], "ζ = 3/2": [133, 137, 138, 143, 151, 152, 208, 235, 268, 505, 524, 558, 563, 598, 636]}, "(ζ, ζ, 0)": {"ζ = 0": [0, 0, 0, 86, 86, 143, 177, 177, 251, 466, 549, 549, 554, 554, 576], "ζ = 1/6*": [97, 106, 117, 134, 141, 145, 198, 228, 245, 491, 531, 553, 564, 584, 585], "ζ = 1/4": [124, 132, 136, 144, 153, 154, 222, 241, 250, 504, 516, 566, 582, 593, 614], "ζ = 1/3*": [127, 138, 146, 147, 150, 162, 235, 244, 245, 512, 512, 571, 598, 599, 610], "ζ = 1/2": [133, 137, 138, 143, 151, 152, 208, 235, 268, 505, 524, 558, 563, 598, 636]}, "(0, 0, ζ)": {"ζ = 0": [0, 0, 0, 86, 86, 143, 177, 177, 251, 466, 549, 549, 554, 554, 576], "ζ = 3/8*": [6, 6, 28, 86, 86, 141, 177, 177, 251, 464, 549, 549, 555, 555, 578], "ζ = 3/4*": [11, 11, 53, 85, 85, 135, 176, 176, 253, 459, 547, 547, 557, 557, 582], "ζ = 9/8*": [14, 14, 73, 84, 84, 128, 176, 176, 254, 453, 547, 547, 559, 559, 586], "ζ = 3/2": [16, 16, 81, 84, 84, 124, 176, 176, 254, 451, 546, 546, 559, 559, 587]}}, "density_of_states": {"bin_width_cm-1": 40, "percent_of_modes": [0, 2, 8, 28, 5, 10, 7, 0, 0, 0, 0, 1, 7, 11, 16, 4]}, "mean_frequency_cm-1": 319, "mean_frequency_by_element_cm-1": {"Hf": 138, "Zr": 219, "C": 550}, "debye_temperature_of_the_mean_frequency_K": 612, "widest_gap_cm-1": 183, "branch_groups": [{"branches": 6, "range_cm-1": [0, 166], "kinetic_energy_percent": {"Hf": 94}}, {"branches": 3, "range_cm-1": [176, 268], "kinetic_energy_percent": {"Zr": 89, "Hf": 10}}, {"branches": 6, "range_cm-1": [451, 636], "kinetic_energy_percent": {"C": 98}}], "zero_point_energy_meV_per_atom": 59.3, "vibrational_free_energy_meV_per_atom": {"50 K": 59, "100 K": 57, "200 K": 46, "298 K": 26, "600 K": -71, "1000 K": -256}, "vibrational_entropy_J_per_K_mol_atoms": {"50 K": 1.6, "100 K": 6.4, "200 K": 15.5, "298 K": 22.8, "600 K": 38.1, "1000 K": 50.3}, "isochoric_heat_capacity_J_per_K_mol_atoms": {"50 K": 4.1, "100 K": 10.0, "200 K": 16.3, "298 K": 19.8, "600 K": 23.4, "1000 K": 24.4}, "isochoric_specific_heat_at_298_K_J_per_g_K": 0.21, "mean_on_site_force_constant_N_per_m": {"Hf": 231, "Zr": 273, "C": 217}, "rms_displacement_along_one_axis_at_298_K_Å": {"Hf": 0.059, "Zr": 0.056, "C": 0.067}, "rms_displacement_along_one_axis_at_0_K_Å": {"Hf": 0.028, "Zr": 0.031, "C": 0.052}, "rms_displacement_by_axis_at_298_K_Å": {"Hf": {"c": 0.055, "perpendicular to c": 0.061}, "Zr": {"c": 0.053, "perpendicular to c": 0.057}, "C": {"c": 0.067, "perpendicular to c": 0.067}}}, "structure": {"cell": {"a": 3.309, "c": 24.063}, "sites": [["Hf", "6c", 0, 0, 0.2257], ["Zr", "3a", 0, 0, 0], ["C", "6c", 0, 0, 0.3926]], "relaxed_in": "r²SCAN", "starting_structure": "a calculated one from the Alexandria database"}, "ground_state": {"method": "r²SCAN", "program": "dft", "energy_above_hull_meV_per_atom": 42, "magnetic_order": "none"}, "notes_on_the_results": {"notes": ["The zone's boundary is listed only where a wave doubles the cell. The softest mode there has 75% of its kinetic energy on Hf and 20% on Zr, and moves the atoms mostly perpendicular to c."]}, "run_times": {"this_property": ["r²SCAN single point, 2 runs (5 atoms): 32 s (3,200 k-points) and 34 s (1,536 k-points) on 4 vCPUs (Intel Xeon).", "r²SCAN single point, 42 runs: from 22 s (5 atoms, 1,536 k-points) to 3.1 min (20 atoms, 384 k-points) on 16 vCPUs (Intel Xeon), summing to 64 min.", "phonopy, phonon spectrum and thermal properties from given force constants (5 atoms): 2 s on 4 vCPUs (AMD EPYC).", "phonopy, phonon density of states from given force constants (5 atoms): 2 s on 4 vCPUs (AMD EPYC).", "phonopy, phonon dispersion from given force constants (5 atoms): 2 s on 4 vCPUs (AMD EPYC).", "Together these used 17 vCPU-hours."]}}